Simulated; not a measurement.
{"series": "Ions by the loss of S from MoSₙ, in the gas", "what_changes": "the number of S ligands, n", "about": "These values are gathered from the members' own records, and the series may have further members that aren't given here. A pair of members is compared in the methods that have both. The methods disagree on it if two put it in opposite orders, each by more than any stated margin, and it's otherwise too close to tell if one is within that margin. Signs are counted likewise. A percentage is null where the mean size is within the margin. Agreement between methods doesn't show that they're right.", "quantities": [{"quantity": "the threshold at 0 K of dissociative attachment, with the electron on what is lost, in eV", "methods_and_checks": ["A threshold is the least energy that an electron has to bring for the parts at rest, with no barrier or resonance calculated, and a negative one means that the step gives out energy. Single points in PySCF, in a triple-zeta basis with diffuse functions (quadruple zeta for CCSD(T)), on ωB97X-D3(BJ) structures, with a shared spin–orbit shift and, unless the value is vertical, zero-point energy. A member may never have been made. Each ion has the lowest form that any start reached. Other isomers weren't searched for, and may lie lower. Thresholds of attachment aren't checked against measurements."], "members": [{"member": "e⁻ + MoS → Mo + S⁻", "ωB97M-V": 1.52, "PBE0-D3(BJ)": 1.61, "r²SCAN-D4": 1.7, "B2GP-PLYP-D3(BJ)": 1.76, "CCSD(T)": 1.7}, {"member": "e⁻ + MoS2 → MoS + S⁻", "note": "CCSD(T) is unsure, since its triples move it by 0.66 eV for this value. In the reference determinant of B2GP-PLYP-D3(BJ), MoS2 is a mixture of spins (⟨S²⟩ is 2.17, against 2.00 for a pure triplet), which makes B2GP-PLYP-D3(BJ) less sure.", "ωB97M-V": 2.36, "PBE0-D3(BJ)": 2.45, "r²SCAN-D4": 2.63, "B2GP-PLYP-D3(BJ)": 3.0, "CCSD(T)": 2.69}, {"member": "e⁻ + MoS3 → MoS2 + S⁻", "note": "ωB97M-V is 0.43 eV from CCSD(T) for this value, so the main value is unsure. CCSD(T) is unsure, since its triples move it by 0.61 eV for this value. Its own record has more doubts.", "ωB97M-V": 1.87, "PBE0-D3(BJ)": 2.07, "r²SCAN-D4": 2.25, "B2GP-PLYP-D3(BJ)": 2.79, "CCSD(T)": 2.3}], "agreement": {"margin": 0.05, "all methods": {"on_each_member's_sign": {"agree": 3, "disagree": 0}, "on_each_pair's_order": {"agree": 3, "disagree": 0}}, "PBE0-D3(BJ) against ωB97M-V": {"on_each_member's_sign": {"agree": 3, "disagree": 0}, "on_each_pair's_order": {"agree": 3, "disagree": 0}, "mean_difference": 0.127, "mean_absolute_difference_as_percent_of_the_mean_size": 6.6, "mean_absolute_difference_in_changes_between_members_as_percent_of_their_mean_size": 13.1}, "r²SCAN-D4 against ωB97M-V": {"on_each_member's_sign": {"agree": 3, "disagree": 0}, "on_each_pair's_order": {"agree": 3, "disagree": 0}, "mean_difference": 0.277, "mean_absolute_difference_as_percent_of_the_mean_size": 14.4, "mean_absolute_difference_in_changes_between_members_as_percent_of_their_mean_size": 23.8}, "B2GP-PLYP-D3(BJ) against ωB97M-V": {"on_each_member's_sign": {"agree": 3, "disagree": 0}, "on_each_pair's_order": {"agree": 3, "disagree": 0}, "mean_difference": 0.6, "mean_absolute_difference_as_percent_of_the_mean_size": 31.3, "mean_absolute_difference_in_changes_between_members_as_percent_of_their_mean_size": 81.0}, "CCSD(T) against ωB97M-V": {"on_each_member's_sign": {"agree": 3, "disagree": 0}, "on_each_pair's_order": {"agree": 3, "disagree": 0}, "mean_difference": 0.313, "mean_absolute_difference_as_percent_of_the_mean_size": 16.3, "mean_absolute_difference_in_changes_between_members_as_percent_of_their_mean_size": 29.8}}}, {"quantity": "the threshold at 0 K of dissociative ionisation, in eV", "methods_and_checks": ["A threshold is the least energy that an electron has to bring for the parts at rest, with no barrier or resonance calculated, and a negative one means that the step gives out energy. Single points in PySCF, in a triple-zeta basis with diffuse functions (quadruple zeta for CCSD(T)), on ωB97X-D3(BJ) structures, with a shared spin–orbit shift and, unless the value is vertical, zero-point energy. A member may never have been made. Each ion has the lowest form that any start reached. Other isomers weren't searched for, and may lie lower. The check that follows covers only the members that are marked as within it. On 16 measured thresholds of dissociative ionisation (of halomethanes, three hydrides and three carbonyls), ωB97M-V is off by a mean of 0.25 eV (2.1%), which passes the limit of 3% that was set beforehand, as do its trends."], "members": [{"member": "e⁻ + MoS → Mo⁺ + S + 2 e⁻", "note": "CCSD(T) is unsure, since its triples move it by 0.64 eV for this value.", "ωB97M-V": 10.56, "PBE0-D3(BJ)": 10.87, "r²SCAN-D4": 11.3, "B2GP-PLYP-D3(BJ)": 10.74, "CCSD(T)": 10.81}, {"member": "e⁻ + MoS2 → MoS⁺ + S + 2 e⁻", "note": "CCSD(T) is unsure, since its triples move it by 0.70 eV for this value. In the reference determinant of B2GP-PLYP-D3(BJ), MoS2 is a mixture of spins (⟨S²⟩ is 2.17, against 2.00 for a pure triplet), which makes B2GP-PLYP-D3(BJ) less sure. Its own record has more doubts.", "ωB97M-V": 11.83, "PBE0-D3(BJ)": 11.96, "r²SCAN-D4": 12.22, "B2GP-PLYP-D3(BJ)": 12.32, "CCSD(T)": 11.98}, {"member": "e⁻ + MoS3 → MoS2⁺ + S + 2 e⁻", "note": "CCSD(T) is unsure, since its triples move it by 0.60 eV for this value. The double hybrid lies 0.68 eV outside the other functionals' range for this value. Either side may be wrong, as where one determinant describes a species badly. Its own record has more doubts.", "ωB97M-V": 12.1, "PBE0-D3(BJ)": 12.29, "r²SCAN-D4": 12.49, "B2GP-PLYP-D3(BJ)": 13.17, "CCSD(T)": 12.31}], "agreement": {"margin": 0.05, "all methods": {"on_each_member's_sign": {"agree": 3, "disagree": 0}, "on_each_pair's_order": {"agree": 3, "disagree": 0}}, "PBE0-D3(BJ) against ωB97M-V": {"on_each_member's_sign": {"agree": 3, "disagree": 0}, "on_each_pair's_order": {"agree": 3, "disagree": 0}, "mean_difference": 0.21, "mean_absolute_difference_as_percent_of_the_mean_size": 1.8, "mean_absolute_difference_in_changes_between_members_as_percent_of_their_mean_size": 11.7}, "r²SCAN-D4 against ωB97M-V": {"on_each_member's_sign": {"agree": 3, "disagree": 0}, "on_each_pair's_order": {"agree": 3, "disagree": 0}, "mean_difference": 0.507, "mean_absolute_difference_as_percent_of_the_mean_size": 4.4, "mean_absolute_difference_in_changes_between_members_as_percent_of_their_mean_size": 22.7}, "B2GP-PLYP-D3(BJ) against ωB97M-V": {"on_each_member's_sign": {"agree": 3, "disagree": 0}, "on_each_pair's_order": {"agree": 3, "disagree": 0}, "mean_difference": 0.58, "mean_absolute_difference_as_percent_of_the_mean_size": 5.0, "mean_absolute_difference_in_changes_between_members_as_percent_of_their_mean_size": 57.8}, "CCSD(T) against ωB97M-V": {"on_each_member's_sign": {"agree": 3, "disagree": 0}, "on_each_pair's_order": {"agree": 3, "disagree": 0}, "mean_difference": 0.203, "mean_absolute_difference_as_percent_of_the_mean_size": 1.8, "mean_absolute_difference_in_changes_between_members_as_percent_of_their_mean_size": 6.5}}}, {"quantity": "the threshold at 0 K of dissociative attachment, with the electron on what remains, in eV", "methods_and_checks": ["A threshold is the least energy that an electron has to bring for the parts at rest, with no barrier or resonance calculated, and a negative one means that the step gives out energy. Single points in PySCF, in a triple-zeta basis with diffuse functions (quadruple zeta for CCSD(T)), on ωB97X-D3(BJ) structures, with a shared spin–orbit shift and, unless the value is vertical, zero-point energy. A member may never have been made. Each ion has the lowest form that any start reached. Other isomers weren't searched for, and may lie lower. Thresholds of attachment aren't checked against measurements."], "members": [{"member": "e⁻ + MoS → Mo⁻ + S", "ωB97M-V": 3.03, "PBE0-D3(BJ)": 3.33, "r²SCAN-D4": 3.5, "B2GP-PLYP-D3(BJ)": 3.2, "CCSD(T)": 3.03}, {"member": "e⁻ + MoS2 → MoS⁻ + S", "note": "CCSD(T) is unsure, since its triples move it by 0.80 eV for this value. In the reference determinant of B2GP-PLYP-D3(BJ), MoS2 is a mixture of spins (⟨S²⟩ is 2.17, against 2.00 for a pure triplet), which makes B2GP-PLYP-D3(BJ) less sure.", "ωB97M-V": 2.93, "PBE0-D3(BJ)": 2.98, "r²SCAN-D4": 3.17, "B2GP-PLYP-D3(BJ)": 3.48, "CCSD(T)": 3.2}, {"member": "e⁻ + MoS3 → MoS2⁻ + S", "note": "ωB97M-V is 0.45 eV from CCSD(T) for this value, so the main value is unsure. CCSD(T) is unsure, since its triples move it by 0.94 eV for this value.", "ωB97M-V": 1.32, "PBE0-D3(BJ)": 1.52, "r²SCAN-D4": 1.83, "B2GP-PLYP-D3(BJ)": 2.41, "CCSD(T)": 1.77}], "agreement": {"margin": 0.05, "all methods": {"on_each_member's_sign": {"agree": 3, "disagree": 0}, "on_each_pair's_order": {"agree": 2, "disagree": 1}}, "PBE0-D3(BJ) against ωB97M-V": {"on_each_member's_sign": {"agree": 3, "disagree": 0}, "on_each_pair's_order": {"agree": 3, "disagree": 0}, "mean_difference": 0.183, "mean_absolute_difference_as_percent_of_the_mean_size": 7.6, "mean_absolute_difference_in_changes_between_members_as_percent_of_their_mean_size": 14.6}, "r²SCAN-D4 against ωB97M-V": {"on_each_member's_sign": {"agree": 3, "disagree": 0}, "on_each_pair's_order": {"agree": 3, "disagree": 0}, "mean_difference": 0.407, "mean_absolute_difference_as_percent_of_the_mean_size": 16.8, "mean_absolute_difference_in_changes_between_members_as_percent_of_their_mean_size": 15.8}, "B2GP-PLYP-D3(BJ) against ωB97M-V": {"on_each_member's_sign": {"agree": 3, "disagree": 0}, "on_each_pair's_order": {"agree": 2, "disagree": 1}, "mean_difference": 0.603, "mean_absolute_difference_as_percent_of_the_mean_size": 24.9, "mean_absolute_difference_in_changes_between_members_as_percent_of_their_mean_size": 53.8}, "CCSD(T) against ωB97M-V": {"on_each_member's_sign": {"agree": 3, "disagree": 0}, "on_each_pair's_order": {"agree": 2, "disagree": 1}, "mean_difference": 0.24, "mean_absolute_difference_as_percent_of_the_mean_size": 9.9, "mean_absolute_difference_in_changes_between_members_as_percent_of_their_mean_size": 26.3}}}]}